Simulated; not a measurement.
{"material": "amorphous B₅₆Si₄₄ at 1.993 g/cm³", "family": "covalent amorphous films", "design": {"base": "B", "second": "Si", "second_percent": 44, "third": null, "third_percent": 0, "fourth": null, "fourth_percent": 0, "packing": 84}, "nominal_atomic_percent": {"B": 56.0, "Si": 44.0}, "method": "One cell of this glass, which learned potentials quenched from the melt and DFT then relaxed. One cell's values scatter about the glass's. Springs hindered gas molecules from forming while it was hot, and where there is Si they also hinder any O from bonding to C or H. The density is an input. So fast a quench leaves far more dangling bonds than a real film has, and the composition may really crystallise or unmix. VASP then calculated the cells in r²SCAN+rVV10 at one k-point, without spin. A cell counts as relaxed if no force is over 0.15 eV/Å. A learned potential proposes how the ions follow a strain or a field, and directions in which it slides are pinned. That can leave one cell's modulus a fifth too high. The moduli are Voigt's averages, an upper bound. Neighbours are counted within 0.4 Å of the sum of their covalent radii but not across four-membered rings, and their means are over the atoms other than hydrogen. The mean bond length averages each kind of bond's median, and leaves out bonds to hydrogen. The formation energy is from the elements' crystals and molecules, whose runs had their own cutoff and k-meshes, with no correction. The electrons' responses are plain r²SCAN's. The spectrum is of independent electrons on a finer mesh, with the empty bands raised by HSE06's shift. The index is at 633 nm, from ε∞ in a finite field, with that spectrum's dispersion. A defect's absorption can pull a cell's index below √ε∞.", "check_against_measurements": {"summary": "Against measurements on deposited films, at their measured densities, this method's mean error, and its root-mean-square error in a change, were: Young's modulus 15% high and 31% (9 cases, and 4 with no value); index 31% high and 76% (10 cases, and 7 with no value); dielectric constant κ 4% low and 23% (13 cases, and 1 with no value). Over amorphous materials of all sorts, they were 1% high and 2% for 50 bond lengths, and 1% high and 13% for 53 coordination numbers. The index did no better than predicting no change. No formation energy or thermal conductivity was compared.", "properties": {"Young's modulus": {"bar": "missed, with an error in a change of 31%, against a bar of 22% and 143% for predicting no change", "least_change_taken_as_resolved": "37%"}, "dielectric constant κ": {"bar": "missed, with an error in a change of 23%, against a bar of 15% and 40% for predicting no change", "least_change_taken_as_resolved": "27%"}, "mean bond length": {"bar": "missed, with an error in a change of 2.7% among films, against a bar of 2% and 22% for predicting no change", "least_change_taken_as_resolved": "4%"}, "mean coordination number": {"bar": "missed, with an error in a change of 13% (15% among films), against a bar of 10% and 69% for predicting no change", "least_change_taken_as_resolved": "17%"}}, "failed": {"refractive index": "an error in a change of 76%, against a bar of 3.5% and 18% for predicting no change"}}, "atoms_in_the_cell": {"B": 56, "Si": 44}, "density_g_per_cm3": 1.993, "youngs_modulus_gpa": 114.504, "mean_coordination": 4.9, "mean_bond_length_angstrom": 2.03, "formation_energy_ev_per_atom": 0.357, "pressure_gpa": -5.985, "bulk_modulus_gpa": 57.714, "shear_modulus_gpa": 48.961, "hse06_gap_between_levels_at_gamma_ev": 0.477, "failures": ["It gave no response to a field. Its gap in r²SCAN is under 0.25 eV, which is too narrow for a finite field."], "structure_from_the_learned_potential": {"cubic_cell_side_angstrom": 11.533, "positions_angstrom": {"B": [[5.493, 4.615, 7.505], [7.41, 8.762, 2.661], [7.807, 5.364, 0.423], [6.811, 0.008, 0.752], [8.816, 5.83, 3.305], [4.41, 4.882, 3.448], [5.335, 0.146, 9.109], [6.849, 5.812, 7.43], [8.097, 8.555, 4.655], [2.262, 0.28, 4.944], [5.532, 5.896, 6.255], [9.478, 1.599, 3.207], [7.842, 9.951, 9.808], [7.057, 5.864, 3.322], [8.539, 0.157, 3.769], [8.017, 1.316, 8.959], [8.8, 11.355, 9.404], [10.406, 0.039, 6.263], [5.401, 1.622, 10.072], [7.798, 1.495, 0.383], [8.407, 7.124, 0.162], [6.772, 10.145, 11.221], [6.353, 1.492, 8.613], [3.419, 1.94, 4.549], [8.736, 8.27, 1.502], [6.287, 5.248, 8.998], [6.736, 6.987, 8.752], [11.236, 1.603, 5.779], [5.096, 1.252, 4.289], [3.589, 11.497, 6.306], [4.471, 4.884, 8.918], [5.251, 11.429, 5.527], [6.058, 1.53, 0.153], [8.098, 7.413, 3.412], [6.063, 10.181, 9.61], [6.257, 7.37, 2.62], [7.185, 2.251, 10.312], [9.476, 1.567, 6.124], [7.808, 4.676, 2.18], [0.446, 0.344, 4.844], [7.134, 8.702, 6.071], [5.252, 11.126, 3.771], [2.815, 1.478, 6.068], [6.361, 7.47, 7.008], [8.77, 1.307, 10.481], [5.688, 11.518, 10.84], [8.413, 11.141, 11.304], [5.661, 5.528, 4.555], [6.126, 4.314, 3.441], [4.521, 1.491, 5.918], [8.586, 0.177, 5.592], [3.903, 5.429, 7.282], [4.938, 4.432, 1.918], [11.346, 1.582, 3.719], [8.409, 1.66, 4.628], [7.095, 11.255, 8.485]], "Si": [[6.836, 8.368, 0.737], [3.512, 11.385, 8.272], [10.419, 2.564, 10.461], [10.588, 11.0, 8.31], [1.018, 2.782, 2.517], [2.075, 11.173, 11.218], [9.586, 10.134, 4.823], [4.511, 2.812, 0.702], [2.657, 9.569, 9.439], [2.624, 1.423, 1.246], [6.941, 10.794, 2.758], [5.017, 8.457, 8.919], [2.846, 7.992, 4.962], [5.855, 2.693, 6.977], [1.304, 2.532, 6.817], [4.181, 7.428, 6.836], [0.127, 6.162, 6.317], [2.28, 1.781, 8.859], [8.618, 4.894, 7.028], [7.012, 10.733, 6.499], [10.446, 11.325, 2.938], [9.777, 4.57, 9.139], [9.841, 5.196, 4.988], [10.816, 3.681, 1.003], [3.684, 10.164, 4.752], [5.067, 6.442, 10.151], [3.531, 0.452, 3.138], [9.545, 5.777, 1.389], [6.588, 2.59, 4.48], [7.592, 4.303, 10.235], [8.353, 7.85, 9.683], [3.955, 3.148, 9.914], [2.114, 4.722, 6.283], [8.402, 2.557, 7.435], [8.726, 2.777, 1.75], [2.766, 3.809, 4.048], [5.988, 5.951, 0.967], [0.09, 10.07, 11.169], [0.291, 9.0, 9.074], [4.488, 6.962, 3.581], [9.739, 10.073, 0.99], [10.075, 2.902, 4.668], [0.353, 0.821, 9.783], [10.542, 6.906, 8.539]]}}, "structure_relaxed_by_dft": {"cubic_cell_side_angstrom": 11.533, "positions_angstrom": {"B": [[5.482, 4.577, 7.527], [7.397, 8.777, 2.562], [7.927, 5.469, 0.412], [6.846, 0.022, 0.742], [8.821, 5.851, 3.275], [4.333, 4.909, 3.486], [5.355, 0.092, 9.068], [6.846, 5.797, 7.436], [8.248, 8.463, 4.76], [2.253, 0.26, 4.886], [5.517, 5.905, 6.278], [9.488, 1.593, 3.249], [7.845, 9.974, 9.737], [7.037, 5.844, 3.201], [8.531, 0.132, 3.763], [7.783, 1.563, 9.093], [8.747, 11.42, 9.452], [10.321, 0.028, 6.335], [5.786, 1.689, 9.84], [7.828, 1.523, 0.48], [8.508, 7.18, 0.1], [6.781, 10.108, 11.205], [6.347, 1.208, 8.21], [3.388, 1.929, 4.496], [8.753, 8.342, 1.522], [6.313, 5.246, 9.014], [6.714, 6.992, 8.759], [11.198, 1.553, 5.86], [5.055, 1.258, 4.24], [3.543, 11.49, 6.286], [4.512, 4.845, 8.949], [5.192, 11.401, 5.483], [6.085, 1.574, 0.113], [8.176, 7.499, 3.387], [6.034, 10.112, 9.62], [6.259, 7.388, 2.576], [7.298, 2.393, 10.616], [9.359, 1.523, 6.179], [8.078, 4.744, 2.052], [0.498, 0.379, 4.797], [7.151, 8.644, 6.061], [5.256, 11.15, 3.733], [2.761, 1.479, 6.006], [6.35, 7.439, 6.987], [8.776, 1.378, 10.464], [5.76, 0.012, 10.797], [8.405, 11.176, 11.288], [5.553, 5.544, 4.583], [6.015, 4.347, 3.502], [4.446, 1.462, 5.878], [8.507, 0.127, 5.58], [3.891, 5.438, 7.293], [4.959, 4.391, 1.996], [11.313, 1.608, 3.744], [8.356, 1.633, 4.621], [6.992, 11.046, 8.433]], "Si": [[6.869, 8.298, 0.664], [3.485, 11.345, 8.262], [10.474, 2.601, 10.409], [10.556, 11.033, 8.366], [1.008, 2.825, 2.534], [2.08, 11.152, 11.297], [9.646, 10.138, 4.853], [4.525, 2.806, 0.742], [2.653, 9.553, 9.466], [2.606, 1.453, 1.261], [6.951, 10.778, 2.721], [4.939, 8.434, 8.993], [2.851, 7.997, 4.895], [5.799, 2.682, 6.806], [1.305, 2.478, 6.904], [4.15, 7.441, 6.852], [11.507, 5.995, 6.47], [2.356, 1.755, 8.95], [8.582, 4.841, 7.082], [6.917, 10.676, 6.411], [10.469, 11.34, 2.962], [9.852, 4.656, 9.139], [9.737, 5.166, 5.009], [10.845, 3.704, 0.975], [3.669, 10.155, 4.717], [5.05, 6.395, 10.19], [3.505, 0.417, 3.098], [9.672, 5.921, 1.315], [6.553, 2.596, 4.436], [7.653, 4.386, 10.287], [8.372, 7.897, 9.639], [4.157, 3.076, 9.905], [2.082, 4.681, 6.345], [8.239, 2.553, 7.443], [8.798, 2.784, 1.789], [2.713, 3.818, 4.074], [6.059, 5.873, 1.076], [0.11, 10.067, 11.213], [0.276, 9.036, 9.109], [4.502, 7.02, 3.539], [9.747, 10.13, 0.972], [10.008, 2.862, 4.76], [0.386, 0.842, 9.827], [10.533, 6.97, 8.658]]}}, "run_times": ["melt and quenches on learned NEPs in LAMMPS, and an anneal on PET-MAD-S 1.6, 6 runs (100 atoms): 4,901 to 6,369 s each on 4 vCPUs (AMD EPYC).", "r²SCAN+rVV10 relaxation in VASP, 5 runs (100 atoms): 567 to 1,100 s each on 16 vCPUs (AMD EPYC).", "a step, with no result, 3 runs: 58 to 2,824 s each on 16 vCPUs (AMD EPYC).", "r²SCAN+rVV10 elastic constants in VASP, 4 runs (100 atoms): 664 to 1,003 s each on 16 vCPUs (AMD EPYC).", "HSE06 levels in VASP, 3 runs (100 atoms): 61 to 121 s each on 16 vCPUs (AMD EPYC, Intel Xeon).", "r²SCAN optical spectrum in VASP, 3 runs (100 atoms): 252 to 464 s each on 16 vCPUs (AMD EPYC)."]}